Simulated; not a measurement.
{"formula": "BaPd6Si4", "space_group": "P-6m2", "property": "orbital make-up of the electronic states", "method": {"name": "r²SCAN, with Löwdin's projections of the states", "program": "our DFT code", "known_error": "In our tests on 61 crystals, our DFT code and VASP agreed within 0.05 eV on a centre and 1 point on a share nine times in ten, but another choice of orbitals often changes a share by 10 to 60% of itself, and typically moves a centre by 0.1 eV, or by 0.3 for an early metal's d and 0.7 for a metal's p."}, "notes": ["Our DFT code projects the states on free atoms' orbitals, made orthogonal by Löwdin's method, and our own script averages over energy, so counts and shares are approximate.", "A shell's centre is the mean energy of the middle 80% of its filled states, over all its element's atoms, and its marks are the means around their 10% and 90% points. Its count includes its share of the bonds, so a formally empty shell has one too.", "Energies are from the Fermi level, and states are counted down to −12 eV, or −17 for Ba 5p and Si 3p. A shell may have gaps between its marks, so its centre is a mean and needn't be a level. Weight in a distant band can pull a mark far out, and the centre too.", "Densities of states are of both spins, and are converged to about 5%, except beside narrow peaks and in dips. Those at the Fermi level are averaged over about 0.1 eV, so beside a steep edge they take in its tail.", "The rest of the states lies in shells that aren't named, such as most elements' outer s, or in no orbital, as between the atoms. Most metals' empty p shells aren't projected on, so their neighbours' counts and shares take in part of that weight.", "The empty d shell of Ba is projected on for the shares, and not for the counts.", "The d shell of Ba is wide enough to take in part of the neighbours' states, so its weight at the Fermi level can be too high.", "These states are calculated without spin–orbit coupling, which would split Ba 5p."], "values": {"filled_shells": {"Ba 5p": {"electrons_per_atom": 5.9, "centre_eV": -13.15, "lower_mark_eV": -13.5, "upper_mark_eV": -10.3}, "Pd 4d": {"electrons_per_atom": 9.3, "centre_eV": -3.84, "lower_mark_eV": -5.8, "upper_mark_eV": -2.2}, "Si 3p": {"electrons_per_atom": 2.9, "centre_eV": -4.15, "lower_mark_eV": -7.7, "upper_mark_eV": -0.7}}, "states_at_the_fermi_level_per_eV_per_atom": 0.35, "mean_states_per_eV_per_atom_in_ranges_from_the_fermi_level": {"−1.5 to 0 eV": 0.38, "−0.3 to 0 eV": 0.35, "0 to 0.3 eV": 0.38, "0 to 1.5 eV": 0.37}, "shares_at_the_fermi_level_percent": {"Si 3p": 36, "Pd 4d": 34, "Ba 5d": 12, "the rest": 17}, "states_at_the_fermi_level_per_eV_per_atom_of_its_element": {"Ba 5d": 0.47, "Pd 4d": 0.22, "Si 3p": 0.35}}, "structure": {"cell": {"a": 7.107, "c": 4.081}, "sites": [["Ba", "1a", 0, 0, 0], ["Pd", "3j", 0.5327, 0.4673, 0], ["Pd", "3k", 0.2031, 0.7969, 0.5], ["Si", "1c", "1/3", "2/3", 0], ["Si", "3k", 0.792, 0.208, 0.5]], "relaxed_in": "r²SCAN", "starting_structure": "a calculated one from the Alexandria database"}, "ground_state": {"method": "r²SCAN", "program": "our DFT code", "energy_above_hull_meV_per_atom": 69, "magnetic_order": "none"}, "notes_on_the_results": {"notes": ["Within 1.5 eV of the Fermi level the density of states, per eV and atom and averaged over about 0.1 eV, is highest (0.51) at +0.60 eV. It stays above half of that from −1.48 to +1.03 eV. Within 1.5 eV of the Fermi level it is lowest (0.23) at the lower end of that range."]}, "run_times": {"this_property": ["Our DFT code, r²SCAN single point with density of states, 2 runs (11 atoms, 324 k-points, 1,936-point k-mesh for the density of states): 39 to 40 s each on 16 vCPUs (Intel Xeon).", "Of these, the runs added for the analysis of the shells (methods run: r²SCAN) used 11 vCPU-minutes.", "Of these, the runs added for the analysis of the Fermi level (methods run: r²SCAN) used 10 vCPU-minutes.", "A calculation may also rest on runs that weren't added for it."]}}